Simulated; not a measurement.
{"formula": "ErCrTeO6", "space_group": "P-31c", "property": "relaxed structure and formation energy", "method": {"name": "r²SCAN+U (U = 1 eV on Cr)", "program": "our DFT code", "known_error": "On oxides and halides with a U in our tests, it missed measured formation enthalpies by 0.03 eV per atom and volumes by 1% on average. Its competing phases and elements may have used any of our builds. Put on one zero, their energies agreed within 0.13 meV per atom in nine of ten, but about one magnetic run in fifty ended in another state."}, "notes": ["A learned potential took the relaxation's first steps, and DFT finished it. No distortion of lower symmetry was looked for, except any that an order of spins or orbitals brings, so the crystal may be unstable against one.", "The values with spin–orbit coupling rest on a further run, with no atom moved and the spins started along c. All the others leave it out. In our tests on six compounds, our DFT code and VASP differed by 0.01 eV per atom on average in the coupling's effect on the formation energy.", "The hull is built from a list of measured and predicted phases of these elements, in the same method. Most of those were relaxed by a learned potential and then loosely by DFT, which in a few left the potential's cell as it was.", "The energies of the metals with a U, and of O₂, F₂ and Cl₂, each have a shift that is fitted to measured formation enthalpies.", "The relaxed crystal is itself among the listed phases, one from the Materials Project.", "Er is calculated as trivalent, with its 4f electrons held in the core, so their moment and levels are left out. Its PAW file is pslibrary's, regenerated with an added f projector that was set by agreement with VASP.", "Holding 4f in the core leaves false steps in formation energy from one lanthanide to the next. In our tests against measurement, and relative to La₂O₃, the sesquioxides in plain r²SCAN are bound too weakly by 0.4 eV for each Pr, 0.25 for Nd and 0.1 for Sm, and too strongly by up to 0.1 for Tb to Er and 0.2 for Tm. Gd's and Lu's, with 4f in the valence, are 0.15 and 0.2 too weak on that scale. The steps are smaller in alloys. The energy above the hull mostly cancels these steps. A frozen 4f shell overstates the lanthanides' contraction. In our r²SCAN tests against measured cells, insulators' volumes were typically 2% too large with Pr or Nd and 1 to 2% too small with Dy to Tm, against 0.5% too large with Y, La or Lu.", "Its gap is called direct or indirect in the zone of the magnetic cell, which is twice as large as the crystal's primitive cell and folds its bands.", "In our tests on oxides, the gap in r²SCAN with a U missed measured ones by 0.5 eV on average, and was about as often too wide as too narrow.", "Its values with spin–orbit coupling are our DFT code's without it, plus the changes that VASP finds in r²SCAN+U, since our DFT code can't add it with our PAW files that hold 4f electrons in the core.", "r²SCAN+U can choose the wrong magnetic order, or give one to a crystal that really has none."], "caution": "Some of these results are doubtful; see the notes after them.", "values": {"formation_energy_eV_per_atom": -2.428, "energy_above_hull_meV_per_atom": 0, "band_gap_eV": 3.19, "gap_is_direct": false, "least_direct_gap_eV": 3.36, "density_g_per_cm3": 6.78, "volume_Å3_per_atom": 12.05, "magnetic_order_without_4f_moments": "antiferromagnetic", "kind_of_order_is_decided_in_this_method": true, "net_moment_without_4f_moments_μB_per_formula_unit": 0.0, "formation_energy_with_spin_orbit_eV_per_atom": -2.418, "band_gap_with_spin_orbit_eV": 3.18, "dimensions_of_bonding": 3, "is_polar": false, "nearest_neighbours_Å": {"Te–O": 1.93, "Cr–O": 1.99, "Er–O": 2.27}, "neighbours": {"Er": "6 O at 2.27 Å [ErO₆ octahedron]", "Cr": "6 O at 1.99 Å [CrO₆ octahedron, angles 81 to 94°]", "Te": "6 O at 1.93 Å [TeO₆ octahedron, angles 84 to 92°]", "O": "1 Te at 1.93 Å, 1 Cr at 1.99 Å (Te–O–Cr 98°) and 1 Er at 2.27 Å"}, "shortest_distances_of_other_pairs_Å": {"Er–Cr": 3.8}, "lowest_mixture_of_other_formulas": [{"formula": "Cr2TeO6", "space_group": "P4_2/mnm", "share_of_atoms": 0.5, "formation_energy_eV_per_atom": -1.906}, {"formula": "Er2TeO6", "space_group": "P2_12_12_1", "share_of_atoms": 0.5, "formation_energy_eV_per_atom": -2.931, "structure_is_from": "the Materials Project"}], "energy_above_that_mixture_meV_per_atom": -10}, "structure": {"cell": {"a": 5.108, "c": 9.597}, "sites": [["Er", "2b", 0, 0, 0], ["Cr", "2c", "1/3", "2/3", 0.25], ["Te", "2d", "2/3", "1/3", 0.25], ["O", "12i", 0.009, 0.3633, 0.639]], "relaxed_in": "r²SCAN+U (U = 1 eV on Cr)", "before_relaxation": {"source": "a calculated one from the Materials Project", "space_group": "P-31c", "cell": {"a": 5.19, "c": 9.696}, "sites": [["Er", "2b", 0, 0, 0], ["Cr", "2c", "1/3", "2/3", 0.25], ["Te", "2d", "2/3", "1/3", 0.25], ["O", "12i", 0.0105, 0.363, 0.6385]]}}, "notes_on_the_results": {"notes": ["Through its 6 O, Er shares corners with 6 Cr and 6 Te. Through its 6 O, Cr shares edges with 3 Te, and corners with 6 Er. Through its 6 O, Te shares edges with 3 Cr, and corners with 6 Er.", "The formation energy is relative to hcp Er (taken without spin, though weak 5d moments would lower that metal by about 20 meV per atom in r²SCAN with 4f frozen), Cr's fitted energy, trigonal Te and O₂'s fitted energy.", "Learned potentials relaxed some other structures of this formula and put them higher, and DFT didn't calculate them, so one may still be lower.", "Occupations of the d shells' natural orbitals, out of 1 for each spin, with U = 1 eV on Cr: Cr, majority 0.98 × 3, 0.30 × 2 and minority 0.24 × 2, 0.09 × 2, 0.08.", "In VASP's r²SCAN+U, the gap with spin–orbit coupling is 3.12 eV, against 3.12 eV without it."]}, "run_times": {"relaxation_and_ground_state": ["The learned potential PET-OMat, first guess at the structure, which DFT may not use (18 atoms): 8 s on 4 vCPUs (AMD EPYC).", "Our DFT code, r²SCAN+U single point, 6 runs (18 atoms): from 9 s (48 k-points, light settings) to 17 s (100 k-points, spin-polarised, light settings) on 4 vCPUs (AMD EPYC), summing to 80 s.", "Our DFT code, r²SCAN+U single point, 6 runs (spin-polarised): from 10 s (18 atoms, 256 k-points) to 49 s (36 atoms, 128 k-points) on 16 vCPUs (AMD EPYC), summing to 2.0 min.", "Our DFT code, r²SCAN+U relaxation (18 atoms, 48 k-points, spin-polarised, 6 steps): 11 s on 16 vCPUs (AMD EPYC).", "Our DFT code, r²SCAN+U single point with band energies, 2 runs (36 atoms, 128 k-points, spin-polarised): 54 s (bands at 10 k-points) and 64 s (bands at 46 k-points) on 16 vCPUs (AMD EPYC)."]}}